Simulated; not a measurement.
{"formula": "La4N2SeS2", "space_group": "C2/m", "property": "electronic permittivity and Born charges", "method": {"name": "HSE06 perturbation theory, with the ions held, on the structure from r²SCAN+rVV10", "program": "dft", "known_error": "In our tests of HSE06 on 19 crystals without moments, the electronic permittivity was typically 2% from the measured one, and at worst 35% too low."}, "notes": ["The indices and the reflectance, at normal incidence, hold well below the gap and above the vibrations, and the polarisability is by Clausius and Mossotti's relation. A single permittivity is a mean over directions, and the single index and the reflectance follow from the mean electronic permittivity. The principal indices are listed lowest first, and the birefringence is their spread.", "Tensors have x along a and y in the plane of a and b, and a Born tensor is that of the atom at its site's listed position, with a row for each direction of the field. An element's sites are numbered in the structure's order.", "The structure's stability wasn't tested in HSE06.", "The remaining notes are on the crystal's structure and ground state.", "The gap in r²SCAN+rVV10 is typically 20 to 30% too narrow, by our tests."], "caution": "Some of these results are doubtful; see the notes after them.", "values": {"electronic_permittivity": 6.04, "refractive_index": 2.46, "principal_refractive_indices": [2.378, 2.472, 2.519], "birefringence": 0.141, "reflectance_below_the_gap": 0.178, "electronic_polarisability_Å3_per_formula_unit": 33.5, "electronic_permittivity_tensor": [[6.29, 0, 0.19], [0, 6.11, 0], [0.19, 0, 5.71]], "born_charges_e": [{"site": "La1", "mean": 3.86, "tensor": [[3.82, 0, 0.68], [0, 4.38, 0], [0.62, 0, 3.38]]}, {"site": "La2", "mean": 3.9, "tensor": [[4.72, 0, -0.16], [0, 3.58, 0], [-0.07, 0, 3.42]]}, {"site": "N", "mean": -3.8, "tensor": [[-4.6, 0, -0.71], [0, -3.72, 0], [-0.85, 0, -3.07]]}, {"site": "Se", "mean": -2.5, "tensor": [[-1.7, 0, 0.22], [0, -2.53, 0], [0.2, 0, -3.27]]}, {"site": "S", "mean": -2.71, "tensor": [[-3.09, 0, 0.08], [0, -2.97, 0], [0.2, 0, -2.08]]}]}, "structure": {"cell": {"a": 16.32, "b": 3.981, "c": 7.973, "beta": 120.31}, "sites": [["La", "4i", 0.2273, 0, 0.2868], ["La", "4i", 0.4779, 0, 0.6978], ["N", "4i", 0.3281, 0, 0.6271], ["Se", "2a", 0, 0, 0], ["S", "4i", 0.1182, 0, 0.6852]], "relaxed_in": "r²SCAN+rVV10", "starting_structure": "a calculated one from the Alexandria database"}, "ground_state": {"method": "r²SCAN+rVV10", "program": "dft", "energy_above_hull_meV_per_atom": 95, "magnetic_order": "none"}, "notes_on_the_results": {"notes": ["Those differ slightly, which adds to the error of any difference between the runs, and can by itself fail a check.", "The field's k-mesh was a little too coarse. So HSE06's response is corrected by two thirds of the change that r²SCAN shows from that mesh to a converged one, since HSE06's electronic permittivity changed by about that share in our tests. Uncorrected, the mean electronic permittivity is 5.96.", "Where the gap without exact exchange is narrow or closed, as it is here, HSE06's electronic permittivity can be far off."]}, "run_times": {"this_property": ["HSE06 single point (9 atoms, 40 k-points): 18 s on 16 vCPUs (Intel Xeon).", "HSE06 DFPT permittivity and Born charges with their ground state (9 atoms, 40 k-points): 73 min on 32 vCPUs (Intel Xeon).", "r²SCAN DFPT permittivity and Born charges with their ground state (9 atoms, 40 k-points): 54 s on 16 vCPUs (Intel Xeon).", "r²SCAN DFPT permittivity and Born charges with their ground state (9 atoms, 108 k-points, further k-points of its own for the field's response): 70 s on 16 vCPUs (Intel Xeon).", "Together these used 40 vCPU-hours."]}}